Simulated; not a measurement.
{"formula": "Ba8PtAg2Au", "space_group": "P2/m", "property": "Bader charges", "method": {"name": "r²SCAN, with Bader's analysis of the density", "program": "our DFT code", "known_error": "In our tests on over 100 crystals, our DFT code's and VASP's mean charges of an element differed by 0.01 e in the median, and by about 0.3 e at most, in perchlorates, where our DFT code's match a calculation with all the electrons."}, "notes": ["A Bader charge is not an oxidation state: in a salt it's usually smaller, and in an alloy it also counts how the atoms share the space.", "Our own script averages the atoms' charges, and gives any maximum of the density on a bond between two like atoms of a non-metal or metalloid to those atoms.", "Electrons between the atoms, as in an electride, count as an atom's unless the density has a maximum there.", "The values leave out spin–orbit coupling."], "values": {"mean_charges_e": {"Ba": 0.9, "Pt": -2.05, "Ag": -1.66, "Au": -1.83}, "mean_basin_volumes_Å3": {"Ba": 45.8, "Pt": 51.4, "Ag": 57.4, "Au": 56.9}}, "structure": {"cell": {"a": 7.713, "b": 9.65, "c": 7.922, "beta": 90.04}, "sites": [["Ba", "2m", 0.262, 0, 0.6933], ["Ba", "2n", 0.2725, 0.5, 0.6825], ["Ba", "4o", 0.2156, 0.2397, 0.1724], ["Pt", "1a", 0, 0, 0], ["Ag", "2l", 0.5, 0.2456, 0.5], ["Au", "1b", 0, 0.5, 0]], "relaxed_in": "r²SCAN", "starting_structure": "a calculated one from the Alexandria database"}, "ground_state": {"method": "r²SCAN", "program": "our DFT code", "energy_above_hull_meV_per_atom": 32, "magnetic_order": "none"}, "run_times": {"this_property": ["Our DFT code, r²SCAN single point with Bader charges (12 atoms, 150 k-points): 38 s on 16 vCPUs (AMD EPYC)."]}}